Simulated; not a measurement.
{"series": "Added Cl atoms in amorphous In–Zn oxide (In:Zn = 5:1)", "what_changes": "the site", "about": "These values are gathered from the members' own records, and the series may have further members that aren't given here. A pair of members is compared in the methods that have both. The methods disagree on it if two put it in opposite orders, each by more than any stated margin, and it's otherwise too close to tell if one is within that margin. Signs are counted likewise. A percentage is null where the mean size is within the margin. Agreement between methods doesn't show that they're right.", "quantities": [{"quantity": "the formation energy at charge −1, in eV", "methods_and_checks": ["Plane-wave PAW DFT in our DFT code, in periodic amorphous cells of about 72 metal atoms that a learned potential quenched and r²SCAN relaxed. r²SCAN found the structures, and the hybrids are single points there. DD-PBE0 has 1/ε∞ of exact exchange, and HISS is a double range-separated hybrid. Each site is an O that was chosen at random, apart from its cell's others. \"HSE06, relaxed\" is no single point, but has each structure converged again in HSE06. At each charge DFT relaxed starting structures about the site. Where a first round of those gave a form of the wanted sort, with an even number of electrons, a learned potential proposed more. The lowest form of that sort was taken, which needn't be the lowest in the cell. Where hops were searched, it then settled, step by step, into any lower minimum that it reaches with its charge kept, either over less than 0.2 eV or, if that minimum is no hop away, by a way no higher than its lowest hop. The film wasn't annealed about it. Only the ion Cl⁻ was searched, between the film's atoms or in the place of an O that it pushes out. The first starts lay within about 3.5 Å of the chosen O, and were followed wherever they relaxed to. A formation energy has the Fermi level at the same method's conduction edge, counts Cl from ½Cl₂ at rest, and has Kumagai and Oba's correction for a charge's images. A site that has no such form, as one that traps nothing, has no value. At 30 sites of ten such defects in three compositions, r²SCAN's search was repeated with up to twice the starts and other random shakes. Of their 55 forms, 51 kept their energy within 0.05 eV. The other four differed by 0.3 to 0.5 eV (20 to 35% of r²SCAN's mean gap), two each way, so a search can miss a lower form. In cells four times as large, relaxed again in r²SCAN at the lower cutoff and with no new search, 55 formation energies moved by 0.13 eV, and 39 levels by 0.12 (root mean squares; both about 9% of that gap). Those of charged added O, of two holes and of two trapped electrons moved by up to 0.5. At the same structures, 16 r²SCAN levels differed in VASP by 0.04 eV, and 47 formation energies by 0.08 (root mean squares; 3 and 6% of that gap). No energy or level of this defect in an amorphous film was compared with a measurement, so those and their trends with composition are unchecked. In crystals, the enthalpies of making ZnCl₂, GaCl₃ and InCl₃ from their metals' oxides and Cl₂, with O₂ given off, were compared with measured ones, at 298 K and with r²SCAN's harmonic modes. HSE06's were 0.06 eV off for each Cl (a root mean square; 25% of these small enthalpies), within our bar of 0.2 eV, r²SCAN's 28%, DD-PBE0's 24% and HISS's 9%. HSE06's changes between metals were off by 12% of the measured changes, within our bar of 50%. None has dispersion, which would lower these open crystals, so errors may cancel there. HSE06's gap of amorphous InGaZnO₄ is 21% under measured ones, and DD-PBE0's and HISS's are 8 to 9% over."], "members": [{"member": "cell 1, site 151", "note": "Its own metals are InZn2.", "r²SCAN": -0.93, "HSE06": -0.82, "DD-PBE0": -1.11, "HISS": -1.53, "HSE06, relaxed": -0.85}, {"member": "cell 2, site 81", "note": "Its own metals are In4. A form of it settled lower while its hops were searched.", "r²SCAN": -0.21, "HSE06": 0.16, "DD-PBE0": -0.15, "HISS": -0.29, "HSE06, relaxed": 0.13}, {"member": "cell 3, site 164", "note": "Its own metals are In2Zn. Its defect led to a lower form of the cell.", "r²SCAN": -1.1, "HSE06": -1.09, "DD-PBE0": -1.38, "HISS": -1.98, "HSE06, relaxed": -1.16}, {"member": "cell 4, site 76", "note": "Its own metals are In3.", "r²SCAN": -0.63, "HSE06": -0.49, "DD-PBE0": -0.78, "HISS": -1.1, "HSE06, relaxed": -0.54}, {"member": "cell 5, site 113", "note": "Its own metals are In2.", "r²SCAN": -0.56, "HSE06": -0.57, "DD-PBE0": -0.86, "HISS": -1.55, "HSE06, relaxed": -0.6}, {"member": "cell 6, site 100", "note": "Its own metals are In3.", "r²SCAN": 0.08, "HSE06": 0.17, "DD-PBE0": -0.11, "HISS": -0.53, "HSE06, relaxed": 0.13}, {"member": "cell 7, site 101", "note": "Its own metals are In2.", "r²SCAN": -0.36, "HSE06": -0.27, "DD-PBE0": -0.56, "HISS": -0.97, "HSE06, relaxed": -0.3}], "agreement": {"margin": 0.05, "all methods": {"on_each_member's_sign": {"agree": 5, "disagree": 2}, "on_each_pair's_order": {"agree": 18, "disagree": 2, "too_close_to_tell": 1}}, "HSE06 against r²SCAN": {"on_each_member's_sign": {"agree": 6, "disagree": 1}, "on_each_pair's_order": {"agree": 19, "disagree": 1, "too_close_to_tell": 1}, "mean_difference": 0.114, "mean_absolute_difference_as_percent_of_the_mean_size": 21.2, "mean_absolute_difference_in_changes_between_members_as_percent_of_their_mean_size": 27.0}, "DD-PBE0 against r²SCAN": {"on_each_member's_sign": {"agree": 6, "disagree": 1}, "on_each_pair's_order": {"agree": 19, "disagree": 1, "too_close_to_tell": 1}, "mean_difference": -0.177, "mean_absolute_difference_as_percent_of_the_mean_size": 35.1, "mean_absolute_difference_in_changes_between_members_as_percent_of_their_mean_size": 25.9}, "HISS against r²SCAN": {"on_each_member's_sign": {"agree": 6, "disagree": 1}, "on_each_pair's_order": {"agree": 18, "disagree": 2, "too_close_to_tell": 1}, "mean_difference": -0.606, "mean_absolute_difference_as_percent_of_the_mean_size": 109.6, "mean_absolute_difference_in_changes_between_members_as_percent_of_their_mean_size": 67.8}, "HSE06, relaxed against r²SCAN": {"on_each_member's_sign": {"agree": 6, "disagree": 1}, "on_each_pair's_order": {"agree": 19, "disagree": 1, "too_close_to_tell": 1}, "mean_difference": 0.0743, "mean_absolute_difference_as_percent_of_the_mean_size": 18.6, "mean_absolute_difference_in_changes_between_members_as_percent_of_their_mean_size": 28.4}}}, {"quantity": "the barrier of the lowest hop found at charge −1 (Cl moves to another place), in eV", "methods_and_checks": ["Plane-wave PAW DFT in our DFT code, in periodic amorphous cells of about 72 metal atoms that a learned potential quenched and r²SCAN relaxed. r²SCAN found the structures, and the hybrids are single points there. DD-PBE0 has 1/ε∞ of exact exchange, and HISS is a double range-separated hybrid. Each site is an O that was chosen at random, apart from its cell's others. \"HSE06, relaxed\" is no single point, but has each structure converged again in HSE06. At each charge DFT relaxed starting structures about the site. Where a first round of those gave a form of the wanted sort, with an even number of electrons, a learned potential proposed more. The lowest form of that sort was taken, which needn't be the lowest in the cell. Where hops were searched, it then settled, step by step, into any lower minimum that it reaches with its charge kept, either over less than 0.2 eV or, if that minimum is no hop away, by a way no higher than its lowest hop. The film wasn't annealed about it. Only the ion Cl⁻ was searched, between the film's atoms or in the place of an O that it pushes out. The first starts lay within about 3.5 Å of the chosen O, and were followed wherever they relaxed to. A hop moves the defect by over 1.5 Å, or changes which anions are bonded to each other. It keeps its charge all the way, and in r²SCAN has a barrier back of at least 0.15 eV. Ways on which the charge leaves for a band weren't aimed at, and don't count. A move of under 2.5 Å counts only if the ion both loses a metal and gains one. Changing places with an O was hardly searched. A hop may only cross the void that it's in, and leaving that can take several times as much, so the lowest doesn't show how mobile it is. A hop's barrier is r²SCAN's highest saddle over the start, with no zero-point energy or correction for images. Where it has several, those within 0.1 eV of that one were tested too, and some lower ones, as where its prefactor is large. Its rate adds the waiting time over any of them that lengthens the wait by a quarter or more in some method. An untested one may still be the slowest. A rate is along that one way, and counts no time in any minimum but the start. A hop's end may fall further. A single hop may be undone, so these aren't the activation energies of diffusion. A hop is a site's lowest of its sort in r²SCAN, even where the defect would sooner ionise. A site has no value where none of that sort was converged, and may have none where its search suggests a lower one, so those that have one needn't be typical. Nor has it one in a method in which the hop is shallow, with a filled level at its start or a counted saddle over the conduction edge or within 0.3 eV of it. Of a site's hops that end with the same sort of bonds among anions, only the lowest counts, and none does where a lower way was left unjoined. At 14 sites of seven such defects in two compositions, r²SCAN's search was repeated with about twice the starts and paths. Two, of F and Cl in an O's place, found lower starts and hadn't ended. Of the others' 14 lowest barriers, eight stayed within 0.05 eV, and six fell, by 3 to 23%, so a lower hop is often missed. Converged again in cells four times as large, in r²SCAN at the lower cutoff, 13 barriers moved by 0.06 eV (root mean square; 4% of their mean), and one of them by about 20%. Another, which moves 26 atoms, didn't converge there. At the same structures, 94 r²SCAN barriers, none of them O₂'s, differed in VASP by 0.05 eV (root mean square; 4% of their mean), and the oxide ion's by 9%. Against the RPA at the same structures, 131 barriers of F, Cl, N₂ and the oxide ion differed by 8% in r²SCAN, 4% in HSE06, 5% in DD-PBE0 and 14% in HISS (root mean squares, over their mean of 1.3 eV). These defects' prefactors weren't tested, and nor was the harmonic approximation. We know of no measured barrier or rate that is surely this defect's, so these values are unchecked."], "members": [{"member": "cell 1, site 151", "note": "Its own metals are InZn2.", "r²SCAN": 0.69, "HSE06": 0.69, "DD-PBE0": 0.69, "HISS": 0.73, "HSE06, relaxed": 0.69}, {"member": "cell 2, site 81", "note": "Its own metals are In4. It starts from a lower form than the first search's, into which it settled.", "r²SCAN": 0.5, "HSE06": 0.3, "DD-PBE0": 0.31, "HISS": 0.17, "HSE06, relaxed": 0.28}, {"member": "cell 3, site 164", "note": "Its own metals are In2Zn. Its defect led to a lower form of the cell.", "r²SCAN": 1.96, "HSE06": 2.02, "DD-PBE0": 2.01, "HISS": 2.19, "HSE06, relaxed": 2.02}, {"member": "cell 4, site 76", "note": "Its own metals are In3.", "r²SCAN": 0.7, "HSE06": 0.68, "DD-PBE0": 0.69, "HISS": 0.68, "HSE06, relaxed": 0.78}, {"member": "cell 5, site 113", "note": "Its own metals are In2Zn. Its defect led to a lower form of the cell.", "r²SCAN": 2.13, "HSE06": 2.11, "DD-PBE0": 2.11, "HISS": 2.09, "HSE06, relaxed": 2.09}, {"member": "cell 6, site 100", "note": "Its own metals are In3.", "r²SCAN": 1.09, "HSE06": 1.23, "DD-PBE0": 1.22, "HISS": 1.4, "HSE06, relaxed": 1.24}, {"member": "cell 7, site 101", "note": "Its own metals are In2.", "r²SCAN": 1.93, "HSE06": 1.99, "DD-PBE0": 1.99, "HISS": 2.22, "HSE06, relaxed": 1.96}], "agreement": {"margin": 0.05, "all methods": {"on_each_member's_sign": {"agree": 7, "disagree": 0}, "on_each_pair's_order": {"agree": 17, "disagree": 2, "too_close_to_tell": 2}}, "HSE06 against r²SCAN": {"on_each_member's_sign": {"agree": 7, "disagree": 0}, "on_each_pair's_order": {"agree": 19, "disagree": 0, "too_close_to_tell": 2}, "mean_difference": 0.00286, "mean_absolute_difference_as_percent_of_the_mean_size": 5.6, "mean_absolute_difference_in_changes_between_members_as_percent_of_their_mean_size": 14.5}, "DD-PBE0 against r²SCAN": {"on_each_member's_sign": {"agree": 7, "disagree": 0}, "on_each_pair's_order": {"agree": 19, "disagree": 0, "too_close_to_tell": 2}, "mean_difference": 0.00286, "mean_absolute_difference_as_percent_of_the_mean_size": 5.1, "mean_absolute_difference_in_changes_between_members_as_percent_of_their_mean_size": 13.6}, "HISS against r²SCAN": {"on_each_member's_sign": {"agree": 7, "disagree": 0}, "on_each_pair's_order": {"agree": 17, "disagree": 2, "too_close_to_tell": 2}, "mean_difference": 0.0686, "mean_absolute_difference_as_percent_of_the_mean_size": 14.0, "mean_absolute_difference_in_changes_between_members_as_percent_of_their_mean_size": 32.7}, "HSE06, relaxed against r²SCAN": {"on_each_member's_sign": {"agree": 7, "disagree": 0}, "on_each_pair's_order": {"agree": 19, "disagree": 0, "too_close_to_tell": 2}, "mean_difference": 0.00857, "mean_absolute_difference_as_percent_of_the_mean_size": 6.4, "mean_absolute_difference_in_changes_between_members_as_percent_of_their_mean_size": 16.3}}}]}